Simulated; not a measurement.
{"step": "CH2NH2* → CHNH2* + H*", "face": "IrAl(110)", "about": "Part of a network of reactions for the thermal atomic layer deposition of IrAl on itself. The slab was cut from the crystal at rev-vdW-DF2's lattice (a = 3.006 Å), and is 6.5 Å thick, with its lowest 50% of atoms held and Al and Ir outermost. In rev-vdW-DF2 it had the lowest surface energy, by only 1 to 3%, of 8 endings of 5 low-index faces that aren't polar, each in its smallest cell, at chemical potentials midway between those of the film's equilibria with its two neighbouring solids. In rev-vdW-DF2's tests of this slab with Cl, CO and an adatom, a finer k-mesh than the energies' moved an energy of adsorption by up to 0.04 eV (2.2%), a wider cell (where the site was the same) by 0.02 eV (1.0%), and more held layers by 0.08 eV (4.1%), where the percentages are of those energies' mean size.", "method": "Plane-wave PAW DFT in our DFT code. rev-vdW-DF2 made the structures and vibrations, from starts that learned potentials proposed, and r²SCAN+rVV10, optB88-vdW and RPBE are single points on those structures. optB88-vdW is close kin to rev-vdW-DF2, so their agreement shows little, and RPBE has no dispersion, so it binds large fragments too weakly. A star marks what is adsorbed. Each fragment is alone in its cell on a clean face, where a film that grows is crowded and rough. Energies are electronic, with no zero-point energy unless they say so. The slab is Al32Ir32, with its lowest 32 atoms held, in a cell of 1.02 nm² by 22.5 Å, with a dipole correction. Its k-mesh is 2×2 shifted for structures and 3×3 for energies, which are extrapolated from a Gaussian smearing of 0.2 eV. Each energy had a search for lower electronic states. rev-vdW-DF2's also tested for a magnet, and the other methods have spin only where it found one. Wavenumbers are with the slab held still, so by the reduced mass the stretch of a bond to one of its atoms is too low, by up to about half where that atom is much the lighter. Reactants and products are each at their lowest found, and apart, from runs that aren't among those timed here. Atoms count as bonded within 1.22 times the sum of their covalent radii plus 0.1 Å, and hollows of different stacking aren't told apart.", "search": "The learned potential PET-MAD began 18 scans and 40 guesses with the bonds half made, and refined the lowest, which it also tried at 24 other places. Another learned potential climbed from 32 copies of the lowest tops. DFT tried 2 of the lowest paths, and a lower one may exist. Moves between sites and conformers are taken to be faster than the step. One calculator jumped between all these structures, which is the likely cause of any warning on its trajectory's energy.", "known_errors": ["Against 15 barriers of small molecules on Ru, Rh, Ir and NiAl, derived from measurements (three are those of functionals that match molecular beams, one of them RPBE), the mean absolute error was 0.41 eV (46% of the mean size) in rev-vdW-DF2, 0.50 (55%) in r²SCAN+rVV10, 0.35 (39%) in optB88-vdW and 0.16 (18%) in RPBE. On average rev-vdW-DF2 put the 7 from the gas 0.56 eV (77%) too low, the 5 splittings on the surface 0.29 eV (31%) too low and the 3 recombinations 0.28 eV (22%) too high. In rev-vdW-DF2, 29 differences between them of over 0.2 eV (0.87 on average) were 58% off, and 86% had the right sign. So rev-vdW-DF2 missed our pass mark (0.2 eV and 25%, with differences under 50% off and 85% right in sign). RPBE met it. Trends between faces are barely tested. No measured case had a halogen, a precursor or a large ligand, or was on Mo or a silicide.", "A random 162 steps were searched again on PET-MAD alone, about three times as hard and from another seed. In rev-vdW-DF2 its top was over 0.1 eV lower (about 14% of a typical barrier) in 24, and that much higher in 11. Only 10 of the lower ones were converged saddles that lead to the products, and those were at most 0.5 eV lower.", "As a test of the program alone, VASP made r²SCAN+rVV10 single points on the same structures for 1099 steps of smaller fragments without spin. Its barriers differed from our DFT code's by a mean 0.004 eV (0.6% of their mean size), and by at most 0.03."], "outcome": "The top is a saddle that was converged on DFT's forces, with a negative curvature along its mode. DFT relaxations from its two sides gave the structures before and after it. Those could stop at 0.05 eV/Å, so either may be a shelf and no true minimum.", "top_above_the_reactants_eV": {"rev-vdW-DF2": 0.56, "r²SCAN+rVV10": 0.48, "optB88-vdW": 0.68, "RPBE": 0.65, "range": "0.20 eV, 34% of their mean size (0.20 eV without RPBE)"}, "reaction_energy_eV": {"rev-vdW-DF2": -0.29, "r²SCAN+rVV10": -0.38, "optB88-vdW": -0.21, "RPBE": -0.36, "range": "0.17 eV, 55% of their mean size (0.17 eV without RPBE)", "signs": "agree"}, "rates": {"about": "By transition-state theory, at kT/h over the highest in free energy of the top and the two sides, with no tunnelling, diffusion or count of equivalent paths. Where two fragments meet, a constant is per site, and is to be multiplied by both coverages. The adsorbate's atoms vibrate harmonically on a rigid slab, with imaginary modes and those under 50 cm⁻¹ raised to that, which understates the entropy of what is loosely bound.", "°C": [200, 300, 400], "forward": {"rev-vdW-DF2_zero_point_change_to_the_top_eV": -0.14, "rev-vdW-DF2_prefactor_over_the_top_at_300_°C_per_s": "2.6e+12", "log10_rate_constant_per_s": {"rev-vdW-DF2": [7.9, 8.8, 9.3], "r²SCAN+rVV10": [8.7, 9.4, 9.9], "optB88-vdW": [6.6, 7.6, 8.4], "RPBE": [7.0, 8.0, 8.7], "range": [2.1, 1.8, 1.5], "range_without_RPBE": [2.1, 1.8, 1.5]}}, "backward": {"rev-vdW-DF2_zero_point_change_to_the_top_eV": 0.01, "rev-vdW-DF2_prefactor_over_the_top_at_300_°C_per_s": "3.7e+11", "log10_rate_constant_per_s": {"rev-vdW-DF2": [2.5, 4.0, 5.1], "r²SCAN+rVV10": [2.3, 3.9, 5.0], "optB88-vdW": [2.0, 3.6, 4.8], "RPBE": [0.8, 2.6, 3.9], "range": [1.7, 1.4, 1.2], "range_without_RPBE": [0.5, 0.4, 0.3]}}}, "in_rev-vdW-DF2": {"apart": {"CH2NH2*": "C to 1 Ir; N to 1 Al", "CHNH2*": "C to 1 Ir", "H*": "H to 1 Ir"}, "along_the_path": {"before": {"eV_against_the_top_on_the_structures_mesh": -0.66, "parting_C1–H3_Å": 1.1, "bonded": "C to 1 Ir; N to 1 Al"}, "top": {"eV_against_the_top_on_the_structures_mesh": 0.0, "parting_C1–H3_Å": 1.48, "bonded": "C to 1 Al and 2 Ir; H to 1 Ir; N to 1 Al"}, "after": {"eV_against_the_top_on_the_structures_mesh": -0.43, "parting_C1–H3_Å": 2.42, "bonded": "C to 1 Al and 2 Ir; H to 1 Ir; N to 1 Al"}}, "at_the_top": {"bonds_to_the_slab_Å": {"C1–Ir(s)": [2.1, 2.28], "C1–Al(s)": [2.53], "H3–Ir(s)": [1.68], "N4–Al(s)": [2.02]}, "own_bonds_Å": {"C1–H2": 1.1, "C1–N4": 1.49, "N4–H5": 1.03, "N4–H6": 1.03}, "bader_charge_e": -0.39, "bader_charges_e": {"C1": 0.01, "H2": 0.05, "H3": -0.03, "N4": -1.17, "H5": 0.38, "H6": 0.37}, "work_function_eV": {"clean": 5.22, "with_it": 4.26}, "d_band_centre_of_the_bonded_atoms_when_clean_eV": -1.69, "largest_move_of_a_slab_atom_Å": 0.19, "wavenumbers_cm-1": "708i 191 225 322 392 543 620 632 926 976 1024 1114 1242 1542 1897 2971 3276 3368", "structure_Å": "C1 0.00 0.00 1.53; H2 -0.47 0.52 2.38; H3 -1.11 -0.99 1.59; N4 1.13 -0.87 1.96; H5 1.86 -0.33 2.44; H6 0.85 -1.66 2.56; Al(s) 1.59 -1.28 0.03; Ir(s) 0.44 1.23 -0.12; Ir(s) -1.20 -1.08 -0.08"}}, "run_times": ["a search for a fragment's poses with the learned potential PET-MAD (70 atoms): 101 s on 16 vCPUs (Intel Xeon).", "a search for a step's saddles with the learned potential PET-MAD (70 atoms): 723 s on 16 vCPUs (AMD EPYC).", "rev-vdW-DF2 search for a saddle and its ends in our DFT code, with the learned potential PET-MAD choosing the steps (70 atoms): 884 s on 16 vCPUs (Intel Xeon).", "rev-vdW-DF2 relaxation of a slab in our DFT code (64 atoms): 18 s on 16 vCPUs (AMD EPYC).", "rev-vdW-DF2 single point on a slab in our DFT code, with a search for lower electronic states, 3 runs (64 to 70 atoms): 18 to 221 s each on 16 vCPUs (AMD EPYC).", "r²SCAN+rVV10 single point on a slab in our DFT code, with a search for lower electronic states, 2 runs (64 to 70 atoms): 67 to 236 s each on 16 vCPUs (AMD EPYC, Intel Xeon).", "optB88-vdW single point on a slab in our DFT code, with a search for lower electronic states, 2 runs (64 to 70 atoms): 24 to 48 s each on 16 vCPUs (AMD EPYC, Intel Xeon).", "RPBE single point on a slab in our DFT code, with a search for lower electronic states, 2 runs (64 to 70 atoms): 18 to 22 s each on 16 vCPUs (AMD EPYC).", "searches for saddles and their ends with a learned potential, and not DFT (70 atoms): 5 s on one shared H100.", "rev-vdW-DF2 force constants of an adsorbate by finite differences in our DFT code (70 atoms): 1,015 s on 16 vCPUs (Intel Xeon)."]}